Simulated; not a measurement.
{"material": "amorphous Sn₅₆Zn₂₅In₁₉ oxide", "family": "amorphous oxide semiconductors", "design": {"base": "Sn", "second": "Zn", "second_percent": 25, "third": "In", "third_percent": 19, "fourth": null, "fourth_percent": 0}, "nominal_atomic_percent": {"In": 7.16, "O": 62.34, "Sn": 21.09, "Zn": 9.42}, "method": "The learned potential PET-MAD-S 1.6 cooled 6 melts of about 99 atoms (starting temperature 3400 to 3700 K) at 74 to 240 K/ps, with its pressure corrected to DFT's, to 45% of their starting temperature, and then to 300 K in a few ps. r²SCAN+rVV10 then relaxed each glass's atoms and volume at 0 K. Springs kept the hot anions from pairing. So fast a quench leaves more disorder than a real glass has, and the composition may really crystallise or unmix. VASP then calculated the cells in r²SCAN+rVV10 at one k-point, without spin. A cell counts as relaxed if no force is over 0.15 eV/Å. A learned potential proposes how the ions follow a strain or a field, and directions in which it slides are pinned. That can leave one cell's modulus a fifth too high. The moduli are Voigt's averages, an upper bound. Neighbours are counted within 1.32 times the cation's usual distance to its three nearest anions, and their means are over the cations. The mean bond length averages each kind of bond's median. The formation energy is from the elements' crystals and molecules, whose runs had their own cutoff and k-meshes, with no correction. The electrons' responses are plain r²SCAN's. ε∞ is from our DFT code, by perturbation theory on a 3×3×3 mesh, with the cells as VASP had relaxed them. The ions' part of κ is VASP's, with Born charges from a finite field at one k-point. The spectrum is VASP's, of independent electrons on a 3×3×3 mesh, with the empty bands raised by HSE06's shift. Tauc's line is fitted where α is 30,000 to 200,000 per cm, and no gap is given where it ends well below the cells' lowest transitions. The index is at 633 nm, from our DFT code's ε∞, with that spectrum's dispersion.", "check_against_measurements": {"summary": "Against measurements on dense films and bulk glasses of oxides and oxynitrides, this method's mean error, and its root-mean-square error in a change, were: density 1% low and 5% (45 cases); Young's modulus 18% low and 21% (29 cases); index 1% high and 3% (34 cases); dielectric constant κ 3% low and 37% (76 cases); Tauc gap 13% low and 23% (31 cases, and 1 with no value). Over amorphous materials of all sorts, they were 1% high and 2% for 50 bond lengths, and 1% high and 13% for 53 coordination numbers. No formation energy or thermal conductivity was compared. Those cases had ε∞ from VASP's finite field at one k-point, so the index and κ with our DFT code's ε∞ haven't been compared with measurements.", "properties": {"density": {"bar": "met", "least_change_taken_as_resolved": "12%"}, "Young's modulus": {"bar": "missed, with an error in a change of 21% (23% among films), against a bar of 11% and 64% for predicting no change", "least_change_taken_as_resolved": "26%"}, "refractive index": {"bar": "missed, with an error in a change of 4.1% among films, against a bar of 3.5% and 19% for predicting no change", "least_change_taken_as_resolved": "7%"}, "dielectric constant κ": {"bar": "missed, with an error in a change of 37% (45% among films), against a bar of 15% and 90% for predicting no change", "least_change_taken_as_resolved": "57%"}, "mean bond length": {"bar": "missed, with an error in a change of 2.7% among films, against a bar of 2% and 22% for predicting no change", "least_change_taken_as_resolved": "4%"}, "mean coordination number": {"bar": "missed, with an error in a change of 13% (15% among films), against a bar of 10% and 69% for predicting no change", "least_change_taken_as_resolved": "17%"}}}, "density_g_per_cm3": {"mean": 6.527, "standard_error": 0.041, "cells": 6}, "youngs_modulus_gpa": {"mean": 119.597, "standard_error": 2.629, "cells": 6}, "refractive_index": {"mean": 2.154, "standard_error": 0.015, "cells": 4}, "static_dielectric_constant": {"mean": 14.383, "standard_error": 0.85, "cells": 4}, "mean_coordination": {"mean": 5.487, "standard_error": 0.031, "cells": 6}, "mean_bond_length_angstrom": {"mean": 2.074, "standard_error": 0.003, "cells": 6}, "formation_energy_ev_per_atom": {"mean": -1.732, "standard_error": 0.001, "cells": 6}, "reuss_lower_bound_on_youngs_modulus_gpa": 108.307, "neighbours": {"In": {"O": {"number": 5.714, "median_distance_angstrom": 2.166}}, "O": {"In": {"number": 0.647, "median_distance_angstrom": 2.166}, "Sn": {"number": 1.96, "median_distance_angstrom": 2.065}, "Zn": {"number": 0.706, "median_distance_angstrom": 2.014}}, "Sn": {"O": {"number": 5.77, "median_distance_angstrom": 2.065}}, "Zn": {"O": {"number": 4.679, "median_distance_angstrom": 2.014}}}, "notes_on_the_results": {"remarks": ["1 of the 6 melts showed Bragg peaks at first, and ended amorphous only when cooled again, faster.", "HSE06's highest filled and lowest empty levels at Γ, which may be a defect's, lie 2.01, 2.15, 2.07, 2.07 eV apart in the cells. It puts the six levels on each side of the gap 1.17 eV further apart, on average, than r²SCAN does.", "No Tauc gap is given, since the fitted line ends below the cells' lowest transitions.", "The cells' own indices are 2.159, 2.112, 2.167, 2.178, and those cells' mean density is 6.493 g/cm³."]}, "run_times": ["r²SCAN response to a field in our DFT code, 4 runs (98 to 101 atoms): 27 to 35 s each on one H100."]}